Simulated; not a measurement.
{"formula": "NiMnFeS3", "space_group": "P2_1/m", "property": "lattice thermal conductivity", "of": {"temperature_K": 600}, "method": {"name": "the phonons' Boltzmann equation with three-phonon, four-phonon and isotope scattering but none by electrons or spins, and wave-like tunnelling between branches, on forces from r²SCAN+rVV10", "program": "The DFT code, phono3py 4.13 and FourPhonon 1.3, with our own scripts for the force constants", "known_error": "In our tests near 300 K, some in PBEsol, crystals that were too anharmonic for this method or had imaginary modes came out at 0.3 to 4 times the measured value."}, "notes": ["The crystal is taken as perfectly ordered, and any mixing of its elements on one kind of site, as in a solid solution, would usually lower the conductivity, and greatly if their masses differ widely.", "An element's sites are numbered in the order in which the structure lists them.", "The supercells' electrons are smeared by 0.2 eV, which weakens any anomaly that comes from the Fermi surface.", "Wavevectors q are in the reciprocal axes of the conventional cell.", "The remaining notes are on the crystal's structure and ground state.", "r²SCAN+rVV10 can give a metal moments that are too large, or that the real one lacks, and can choose the wrong order."], "caution": "Some of these results are doubtful; see the notes after them.", "values": {"conductivity_W_per_m_K": null}, "structure": {"cell": {"a": 6.477, "b": 3.505, "c": 9.253, "beta": 98.34}, "sites": [["Ni", "2e", 0.0631, 0.25, 0.4192], ["Mn", "2e", 0.221, 0.25, 0.697], ["Fe", "2e", 0.617, 0.25, 0.0862], ["S", "2e", 0.5664, 0.25, 0.8388], ["S", "2e", 0.7353, 0.25, 0.497], ["S", "2e", 0.9483, 0.25, 0.179]], "relaxed_in": "r²SCAN+rVV10", "starting_structure": "a calculated one from the Open Quantum Materials Database"}, "ground_state": {"method": "r²SCAN+rVV10", "program": "dft", "energy_above_hull_meV_per_atom": 141, "magnetic_order": "antiferromagnetic"}, "notes_on_the_results": {"notes": ["The conductivity isn't settled, since in displacements as large as thermal motion's at 600 K the cubic forces are 32.6% of the harmonic ones, and we trust force constants of the lattice at rest only up to 30%. Its phonons' widths are on average 7.8% of their frequencies. The fitted force constants give no imaginary phonon.", "The solution itself came to 1.70 W/(m K), as a mean over directions. That and the figures below may be far off, and count as no values. In our tests, crystals that were too anharmonic mostly came out at 0.4 to 0.9 times their measured conductivities, but CuI at 4 times. The force constants were fitted to the forces in 58 randomly displaced supercells, without the long-range forces of Born charges, which need a gap.", "By direction, the solution came to 1.24 W/(m K) along a, 1.90 along b and 1.72 along c, and its principal values are 0.74, 1.90 and 2.46. The lowest lies 33° from a. Across weak bonds the value is the least sure: in three layered crystals, other random supercells moved it by 11 to 24%, and the ratio of the best direction to the worst by up to 37%.", "The forces are those of the antiferromagnetic state that was calculated, at 0 K. Heat that the spins carry is left out, and so is their scattering of phonons. That scattering would lower the lattice's part, above all where the spins are disordered. In r²SCAN+rVV10 the crystal has no gap, or one of under 0.1 eV. Heat that electrons carry, which is most of a good metal's, is left out, and so is their scattering of phonons. In our test, InAs, InSb and black phosphorus, whose calculated gaps are under 0.1 eV, came within 13% of their measured conductivities. Cu, TiC and θ-TaN came within 15% of the lattice's part in published calculations that have that scattering, but W was 4 times as high. Al was about 2 to 3.5 times as high as published even without it. TiN, HfN, TaC and NbC, which were checked for their high values, were 4 to 9 times as high as published lattice parts.", "The heat capacity is 2.33 MJ/(m³ K). In displacements as large as classical thermal motion's, the cubic forces are 33% of the harmonic ones. The strongest bonds set that figure, which says little of a loosely held atom. Over all the modes, most of which carry little heat, the phonons' widths are on average 7.8% of their frequencies. Four-phonon collisions make 12% of the scattering of those that carry the heat.", "Half of the heat is carried by phonons below 37 cm⁻¹, and nine tenths below 94, in a spectrum that reaches 383. Half is carried by free paths of over 18 nm, in modes that hold 0.67% of the heat capacity. Half is carried by phonons that are faster than 2.4 km/s, and half by those that live longer than 7.6 ps. These medians follow whichever modes still carry the heat, so more scattering can raise them. Those figures are of the mean over directions. In the worst one, half of the heat is carried by modes that hold 0.14% of the heat capacity, and the carriers' velocities have a median component that way of 1.6 km/s, and their lifetimes a median of 18 ps. In the best, those are 0.24%, 2.5 km/s and 10 ps.", "By frequency, in steps of 20 cm⁻¹ from zero, the shares of the heat are 12, 42, 21, 11, 5, 3 and 2%, with 4% above 140. By branch, counted from the lowest at each wavevector, the first 6 carry 27, 24, 27, 6, 7 and 2%, and the other 30 together 7%.", "These are the 8 modes with the largest shares of the heat on this mesh of 675 wavevectors, each with its number of equivalent wavevectors, its frequency, speed and lifetime, and their joint share: branch 3 at q = (1/9, 0, 0), ×2, 21 cm⁻¹, 4.5 km/s, 50 ps, 6.3%; branch 3 at q = (0, 0, 1/5), ×2, 33 cm⁻¹, 4.8 km/s, 22 ps, 4.5%; branch 2 at q = (1/9, 0, −1/5), ×2, 18 cm⁻¹, 3.1 km/s, 34 ps, 2.4%; branch 1 at q = (1/9, 0, 0), ×2, 13 cm⁻¹, 2.3 km/s, 53 ps, 1.8%; branch 3 at q = (1/9, 1/15, 0), ×4, 37 cm⁻¹, 4.6 km/s, 6.2 ps, 1.6%; branch 3 at q = (1/9, 0, −1/5), ×2, 24 cm⁻¹, 2.6 km/s, 31 ps, 1.6%; branch 2 at q = (1/9, 0, 0), ×2, 14 cm⁻¹, 2.9 km/s, 28 ps, 1.5%; branch 1 at q = (1/9, 1/15, 0), ×4, 16 cm⁻¹, 2.1 km/s, 28 ps, 1.4%. The modes nearest Γ also stand for the longer waves that the mesh misses, so their shares, and those of the lowest frequencies, depend on the mesh.", "It would be 13% higher without four-phonon scattering, the same with one isotope of each element, and 1% lower by relaxation times, which treat every collision as resisting the flow. Tunnelling between modes gives 13% of it, or 0.21 W/(m K), which is left out of the shares of the heat above. Our own correction for the longest sound waves, which phono3py's mesh samples poorly, gives 13% of the conductivity. In grains of 100 nm, whose walls scatter every phonon, it is 1.33 W/(m K), or 78% as much. That includes 0.21 W/(m K) of tunnelling, which was calculated again with the walls' scattering added to the modes' widths. Of the heat in those grains, tunnelling aside, half is carried below 44 cm⁻¹ and nine tenths below 109, and the lowest three branches carry 72%. With tunnelling, the conductivity within such a grain is 0.88 W/(m K) along a, 1.67 along b and 1.28 along c. Tunnelling isn't calculated again for the mean values without four-phonon scattering and with one isotope of each element, but is held at 0.21 W/(m K).", "By the fitted force constants, the lowest optical mode at Γ is 66 cm⁻¹, moving the atoms mostly along a, with 38% of its kinetic energy on Mn, 35% on S (15% on S3 and 15% on S1) and 23% on Fe; and the lowest mode of the waves that double the cell, at q = (1/2, 0, 1/2), is 29 cm⁻¹, moving the atoms mostly along b, with 35% of its kinetic energy on S (12% on S2 and 12% on S1), 23% on Ni, 22% on Fe and 21% on Mn. Under 40 cm⁻¹ the fit can be off by tens of cm⁻¹, and can hide a weak instability. A mode can be low because its atoms are heavy, so these shares needn't show which atom is held most loosely.", "At 600 K its phonons are strongly damped. Heat then also shifts their frequencies, which is left out, and can change the value by a third or more.", "In its harmonic spectrum, by frozen waves, a mode at Γ or on the zone's boundary is too soft, beside the calculation's noise, to be sure of its frequency or that it's real.", "The remaining notes are on the crystal's structure and ground state.", "Against the structure on which the magnetic orders were first compared, the lowest one's relaxation strains the crystal by up to 1.4% and shifts atoms by up to 0.11 Å.", "The ground state's bands, in r²SCAN+rVV10, touch or overlap only slightly, and that functional can close a real gap."]}, "run_times": {"this_property": ["Drawing of randomly displaced supercells: 2 s on 4 vCPUs (AMD EPYC).", "r²SCAN+rVV10 single point, 62 runs (spin-polarised): from 2.2 min (72 atoms, 28 k-points) to 16 min (120 atoms, 12 k-points) on 16 vCPUs, summing to 6.1 h.", "phono3py and FourPhonon, phonon Boltzmann transport with three-phonon scattering and randomly sampled four-phonon processes, after a fit of force constants to given forces (12 atoms, 675 three-phonon q-points): 5.0 min on 16 vCPUs (AMD EPYC).", "Together these used 99 vCPU-hours."]}}